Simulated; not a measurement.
{"formula": "CuInTe2", "space_group": "I-42d", "property": "relaxed structure and ground state", "method": {"name": "RPBE", "program": "dft", "in_general": "The crystal is relaxed with density functional theory in a plane-wave PAW code, using RPBE, a GGA functional, with spin. DFT starts from a learned potential's guess (PET-MAD or PET-OMat) where that lies near the starting structure, and from the starting structure too where the guess goes far. A few collinear magnetic orders are tried wherever a moment survives, and the relaxation keeps the starting symmetry unless such an order lowers it. All this is at 0 K, for perfectly ordered crystals, without zero-point energy, spin–orbit coupling, a Hubbard U or long-range dispersion forces."}, "values": {"volume_Å3_per_atom": 32.57, "density_g_per_cm3": 5.53, "formation_energy_eV_per_atom": -0.292, "band_gap_eV": 0.0, "magnetic_order": "none"}, "structure": {"cell": {"a": 6.378, "c": 12.811}, "sites": [["Cu", "4a", 0, 0, 0], ["In", "4b", 0, 0, 0.5], ["Te", "8d", 0.2165, 0.25, 0.125]], "relaxed_in": "RPBE", "starting_structure": "a measured one from the Crystallography Open Database", "before_relaxation": {"space_group": "I-42d", "cell": {"a": 6.167, "c": 12.34}, "sites": [["Cu", "4a", 0, 0, 0], ["In", "4b", 0, 0, 0.5], ["Te", "8d", 0.225, 0.25, 0.125]]}}, "measured": ["Measured at an unlisted temperature: a = 6.167 Å and c = 12.340 Å (Hahn et al., Zeitschrift für anorganische und allgemeine Chemie 271, 153, 1953; COD 1542207). The relaxed volume is 11.0% larger. In the measured cell, the relaxed fractional coordinates put every atom within 0.06 Å of its measured place."], "notes_on_the_results": {"notes": ["Relaxed CuInTe₂: space group I-42d, 8 atoms in the primitive cell, 32.57 Å³ per atom, 5.53 g/cm³", "Neighbours: Cu has 4 Te at 2.65 Å [CuTe₄ tetrahedron]. In has 4 Te at 2.89 Å [InTe₄ tetrahedron]. Te has 2 Cu at 2.65 Å and 2 In at 2.89 Å.", "Formation energy: −0.292 eV per atom, from fcc Cu (space group Fm-3m), tetragonal In (space group I4/mmm) and trigonal Te (space group P3_121).", "Magnetism: no moments. No lower state came from starting with parallel spins.", "Band gap (RPBE): none, or under 0.05 eV, as the valence and conduction bands touch or nearly do. The density of states at the Fermi level, averaged over about 0.1 eV, is under 0.02 per eV per atom."]}, "run_times": {"this_calculation": ["RPBE single point, 5 runs (8 atoms): from 8 s (147 k-points, light settings) to 32 s (147 k-points, spin-polarised, light settings) on 4 vCPUs (Intel Xeon), summing to 88 s.", "RPBE relaxation, 2 runs (8 atoms): 22 s (147 k-points, 2 steps) and 37 s (75 k-points, 5 steps) on 4 vCPUs (Intel Xeon).", "RPBE single point with band energies, 2 runs (8 atoms, 200 k-points): 12 s (bands at 3 k-points) and 38 s (bands at 99 k-points) on 4 vCPUs (Intel Xeon).", "RPBE single point with band energies (8 atoms, 200 k-points, bands at 278 k-points): 22 s on 16 vCPUs (AMD EPYC).", "Together these used 19 vCPU-minutes."]}}